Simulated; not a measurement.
{"formula": "Li7SbO6", "space_group": "R3", "property": "second-order optical susceptibility", "method": {"name": "r²SCAN perturbation theory to third order, for the electrons at low frequency with the ions held", "program": "The DFT code, with our own scripts for the figures over directions", "known_error": "In our tests on 17 crystals with gaps over 1.5 eV in r²SCAN, a main entry was typically 15% from the one measured with infrared light and at worst 3 times it, in NaNO₂, and small entries were far rougher."}, "notes": ["The response has local fields but no excitons, and keeps r²SCAN's own gap, which is about 4.6 eV on its k-mesh, though a mesh can miss the band edges.", "d is half of χ⁽²⁾, in Voigt's notation with x along a and z along c. Symmetry, and Kleinman's at low frequency, gives the entries that aren't listed, and all change sign in the inverted crystal.", "A powder's d is Kurtz and Perry's root mean square over orientations, which ignores phase matching. The largest d is a size, without its sign.", "Miller's ratio is the powder's d over the cube of the mean linear susceptibility.", "The values leave out spin–orbit coupling.", "The remaining notes are on the crystal's structure and ground state.", "A real form can lie above another if it is made at high pressure or temperature. DFT can also misrank two forms, as r²SCAN puts rutile above anatase, and hcp Co above bcc.", "The gap in r²SCAN is typically 20 to 30% too narrow, by our tests."], "values": {"powder_d_pm_per_V": 0.42, "largest_d_with_pump_and_harmonic_polarised_alike_pm_per_V": 0.6, "light_polarised_for_that_d": "along c", "d_pm_per_V": {"d33": 0.6, "d22": -0.36, "d31": 0.14, "d11": 0.12}, "refractive_indices_for_light_polarised": {"across c": 1.718, "along c": 1.746}, "miller_ratio_pm_per_V": 0.053}, "structure": {"cell": {"a": 5.535, "c": 14.513}, "sites": [["Li", "3a", 0, 0, 0], ["Li", "9b", 0.0058, 0.3906, 0.4609], ["Li", "9b", 0.0161, 0.7322, 0.565], ["Sb", "3a", 0, 0, 0.3475], ["O", "9b", 0.0484, 0.6738, 0.0962], ["O", "9b", 0.0573, 0.3538, 0.9325]], "relaxed_in": "r²SCAN", "starting_structure": "a calculated one from the Materials Project"}, "ground_state": {"method": "r²SCAN", "program": "dft", "energy_above_hull_meV_per_atom": 23, "magnetic_order": "none"}, "notes_on_the_results": {"notes": ["The remaining notes are on the crystal's structure and ground state.", "Another structure of this formula, one from the Materials Project in space group P1, lies 17 meV per atom below the crystal."]}, "run_times": {"this_property": ["r²SCAN DFPT Raman tensors and χ⁽²⁾ with their ground state (14 atoms, 3×3×3 k-mesh, 4×4×4 k-mesh for the density and further k-points of its own for the field's response): 30 s on 16 vCPUs (AMD EPYC)."]}}